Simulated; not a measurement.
{"formula": "Au7Zn2Al", "space_group": "P3m1", "property": "Mössbauer parameters", "of": {"nucleus": "197Au"}, "method": {"name": "r²SCAN", "program": "dft", "known_error": "Those of linear gold(I) were 11 to 38% too small, and those of square-planar gold(III) up to 1.9 mm/s off, most of all where the measured one is near zero."}, "notes": ["Spin–orbit coupling is left out, which can move the gradients at and beside Au. In our tests it moved some heavy elements' by next to nothing, and Bi's in Bi₂Se₃ by over half.", "The line was fitted to shifts from −1.47 to +2.45 mm/s, so one outside that range may be further off."], "caution": "Some of these results are doubtful; see the notes after them.", "values": {"sites": {"Au1": {"isomer_shift_mm_per_s": null, "quadrupole_splitting_mm_per_s": -0.82, "Vzz_1e21_V_per_m2": -7.73, "asymmetry": 0, "Vzz_axis": "along c (towards a neighbouring Zn)"}, "Au2": {"isomer_shift_mm_per_s": null, "quadrupole_splitting_mm_per_s": -0.27, "Vzz_1e21_V_per_m2": -2.53, "asymmetry": 0, "Vzz_axis": "along c (towards a neighbouring Au)"}, "Au3": {"isomer_shift_mm_per_s": null, "quadrupole_splitting_mm_per_s": -0.98, "Vzz_1e21_V_per_m2": -9.28, "asymmetry": 0, "Vzz_axis": "along c (towards a neighbouring Zn)"}, "Au4": {"isomer_shift_mm_per_s": null, "quadrupole_splitting_mm_per_s": 1.16, "Vzz_1e21_V_per_m2": 11.0, "asymmetry": 0, "Vzz_axis": "along c"}, "Au5": {"isomer_shift_mm_per_s": null, "quadrupole_splitting_mm_per_s": 0.35, "Vzz_1e21_V_per_m2": 3.29, "asymmetry": 0, "Vzz_axis": "along c (towards a neighbouring Zn)"}, "Au6": {"isomer_shift_mm_per_s": null, "quadrupole_splitting_mm_per_s": 1.23, "Vzz_1e21_V_per_m2": 11.6, "asymmetry": 0, "Vzz_axis": "along c"}, "Au7": {"isomer_shift_mm_per_s": null, "quadrupole_splitting_mm_per_s": 0.52, "Vzz_1e21_V_per_m2": 4.91, "asymmetry": 0, "Vzz_axis": "along c (towards a neighbouring Al)"}}}, "structure": {"cell": {"a": 4.339, "c": 10.915}, "sites": [["Au", "1a", 0, 0, 0], ["Au", "1a", 0, 0, 0.2677], ["Au", "1a", 0, 0, 0.5342], ["Au", "1b", "1/3", "2/3", 0.147], ["Au", "1b", "1/3", "2/3", 0.6881], ["Au", "1c", "2/3", "1/3", 0.3849], ["Au", "1c", "2/3", "1/3", 0.8491], ["Zn", "1a", 0, 0, 0.7665], ["Zn", "1b", "1/3", "2/3", 0.445], ["Al", "1c", "2/3", "1/3", 0.0886]], "relaxed_in": "r²SCAN", "starting_structure": "a calculated one from the Alexandria database"}, "ground_state": {"method": "r²SCAN", "program": "dft", "energy_above_hull_meV_per_atom": 65, "magnetic_order": "none"}, "notes_on_the_results": {"notes": ["The parameters are for atoms at rest. Velocities are for the γ ray of 77.3 keV. The splitting has the sign of eQVzz, for the ground level's tabulated quadrupole moment Q of +547 mb (Stone, IAEA, INDC(NDS)-0833, 2021). A site's number counts its element's sites in the structure's order.", "At Au1 the isomer shift comes out as +1.96 mm/s.", "At Au1, a coarser mesh of k-points changes the quadrupole splitting by 0.04 mm/s.", "At Au2 the isomer shift comes out as +0.09 mm/s.", "At Au2, a coarser mesh of k-points changes the quadrupole splitting by 0.03 mm/s.", "At Au3 the isomer shift comes out as +1.32 mm/s.", "At Au4 the isomer shift comes out as +3.16 mm/s.", "At Au5 the isomer shift comes out as +2.01 mm/s.", "At Au6 the isomer shift comes out as +2.06 mm/s.", "At Au7 the isomer shift comes out as +2.25 mm/s.", "By Löwdin's projections in the DFT code, Au3's d orbitals hold 9.78 electrons, and dxy + dx²−y² − (dxz + dyz)/2 − dz² is +0.03, with z along the axis of Vzz; Au4's d orbitals hold 9.67 electrons, and dxy + dx²−y² − (dxz + dyz)/2 − dz² is −0.11, with z along the axis of Vzz; Au6's d orbitals hold 9.77 electrons, and dxy + dx²−y² − (dxz + dyz)/2 − dz² is −0.04, with z along the axis of Vzz. These counts move charge from anions to cations, so they compare only between sites with like neighbours, and to about 0.03 electron. A positive imbalance makes Vzz more positive, but uneven p orbitals, which aren't counted, often outweigh it.", "The isomer shift is against a source in Pt, from the density at the nucleus by a straight line that is fitted to the measured shifts of 12 sites. It misses those by nearly a fifth of their range, so the shift isn't given as a value.", "The remaining notes are on the crystal's structure and ground state.", "Another structure of this formula, one from Alexandria in space group C2/c, lies 52 meV per atom below the crystal."]}, "run_times": {"this_property": ["r²SCAN single point with electric field gradients (10 atoms, 2,888 k-points): 4.2 min on 4 vCPUs (Intel Xeon).", "r²SCAN single point with electric field gradients on a coarser k-mesh as a check (10 atoms, 1,125 k-points): 2.1 min on 4 vCPUs (Intel Xeon).", "r²SCAN single point (10 atoms, 576 k-points): 80 s on 4 vCPUs (Intel Xeon).", "Together these used 31 vCPU-minutes."]}}